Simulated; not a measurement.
{"property": "adsorption energy", "adsorbate": "B2H6", "adsorbate_name": "diborane", "adsorbate_formula": "H6B2", "surface": "bare Rh(111)", "series": ["Adsorption of B2H6 on the close-packed faces of bare metals, changing the metal"], "definition": "The energy of the slab with one adsorbate, less those of the relaxed clean slab and the free adsorbate, so that a negative one means binding. It has no zero-point, thermal or spin–orbit term.", "method": "Plane-wave PAW DFT, with a dipole correction and Gaussian smearing of 0.2 eV, extrapolated to none. r²SCAN+rVV10 relaxed the slabs at a cutoff of 570 eV with a shifted 2×2 mesh, and their energies are single points with a Γ-centred 3×3 mesh. rev-vdW-DF2, vdW-DF2 and RPBE each relaxed the lowest structure and its references again, with no search of its own (so a looser form may be lower in it) and with the slab scaled to its own lattice, at 510 eV (570 for vdW-DF2). The free adsorbate is in a box, at Γ with 0.01 eV of smearing. The DFT code's cutoffs are the middle of a smooth edge, and its single points have its search for lower electronic states. The slab's runs have no spin, though r²SCAN+rVV10 would lower the clean one's free energy at this smearing by 0.10 eV by making it magnetic, which is probably an artefact.", "slab": "The slab was cut from the bulk crystal, with 4 atomic layers. The lowest 2 are held at the bulk's places. Its cell has 64 Rh, and one adsorbate on one side, which is 1.01 per nm².", "search": "The learned potential PET-MAD with D3 and another learned potential proposed poses from 240 starts and 48 further moves. DFT took a few steps in 14 trials, and went on to relax 6. The search was for the whole molecule, and didn't look for its reactions, whose products may lie much lower. Starts were put in contact, so a barrier may lie between the gas and a structure here.", "known_errors": "Against 21 measured energies of atoms, CH₃, CO and NO on late transition metals, most at a higher coverage than ours, r²SCAN+rVV10 failed our check. It missed them by 0.55 eV on average (23% of their mean), always binding too strongly, and changes between like cases by 0.14 eV (38%). The other methods' errors in the energies were 20% in rev-vdW-DF2, 8% in vdW-DF2 and 8% in RPBE. For CO and NO alone r²SCAN+rVV10's error was 51%, and it put CO on another site on 4 of 5 metals where it is measured on top. None of those adsorbates had B. Against the RPA on its own structures, on Cu, Ru, Mo and TiN, r²SCAN+rVV10 bound molecules more strongly by 0.42 eV on average (44%, in 38 cases), and atoms and radicals by 0.45 eV (12%, in 17). rev-vdW-DF2 did so by 21% and 13%. In 70 random cases, two searches that were at least as thorough as this one differed by over 0.05 eV in five (by up to 1.2 eV, or about 50%), and in a sixth only one of them found a minimum with the molecule whole. So a lower structure is missed in a few per cent or more. In 25 cases, 1.3 to 2 times the area moved the energy by 0.02 eV on average (1%), and 0.19 at most. On ten metallic faces two more held layers moved CO's and O's energies by 0.06 eV on average (2%), and by 0.13 at most.", "outcome": "No start stayed whole when DFT relaxed it, even one that began with no bond to the surface, so there is no value for the whole adsorbate. The rest is for the lowest product of those starts or of the same at other sites, which needn't be the lowest that there is.", "energy_of_that_product_eV": {"r²SCAN+rVV10": -3.23, "rev-vdW-DF2": -2.81, "vdW-DF2": -1.14, "RPBE": -1.84}, "agreement": "The 4 functionals agree on the sign. They span 2.09 eV, or 65% of r²SCAN+rVV10's value.", "in_r²SCAN+rVV10": {"geometry": {"about": "A bond here is a distance within 0.4 Å of the sum of two covalent radii, or 0.3 Å with H.", "binding": "It is split into B2H5 (bonded to the surface's Rh) and H (bonded to the surface's Rh). Within the adsorbate 2 B–H bonds opened.", "bonds_to_the_surface": {"adsorbate B (which had bonds to 4 H) to surface Rh": {"ang": [2.14, 2.14, 2.18, 2.19], "bond_index_ICOBI": [0.48, 0.48, 0.37, 0.37]}, "adsorbate H (which had bonds to 1 B) to surface Rh": {"ang": [1.67, 1.67], "bond_index_ICOBI": [0.27, 0.26]}, "adsorbate H (which had bonds to 2 B) to surface Rh": {"ang": [1.83, 1.84, 1.84], "bond_index_ICOBI": [0.23, 0.23, 0.23]}}, "height_of_its_lowest_B_over_the_outermost_Rh_ang": 1.75, "its_most_changed_bonds_free_and_adsorbed_ang": {"B–H": [[1.188, 1.396], [1.188, 1.395], [1.313, 1.338], [1.313, 1.337]]}, "largest_move_in_the_slab_but_for_H_ang": {"Rh": 0.12}, "shortest_distance_to_its_periodic_images_ang": 6.7}, "rVV10's_term_within_the_whole_eV": -0.41, "bader_charges_e": {"net_on_the_adsorbate's_atoms": -0.2, "at_its_closest_bonds_before_and_after": {"adsorbate B (which had bonds to 4 H)": [1.89, 1.24], "adsorbate H (which had bonds to 1 B)": [-0.61, -0.33], "adsorbate H (which had bonds to 2 B)": [-0.67, -0.17], "surface Rh": [-0.06, -0.08]}}, "dipole_of_the_free_adsorbate_debye": 0.0, "work_function_clean_and_covered_eV": [5.23, 5.01], "d_band_centre_of_the_clean_site_from_the_fermi_level_eV": {"Rh": -1.91}, "structure": {"about": "In Å, from the slab's nearest atom, with z along the outward normal.", "cell_ang": [[10.714, 0.0, 0.0], [-5.357, 9.279, 0.0], [0.0, 0.0, 27.0]], "adsorbate": ["B 2.30 1.32 1.68", "H 3.22 1.67 2.37", "H 4.09 -0.78 0.89", "H 1.43 2.42 1.67", "B 1.37 -0.28 1.68", "H -0.01 -0.08 1.66", "H 1.57 0.67 2.59", "H 1.53 -1.26 2.37"], "nearest_atoms_of_the_slab": ["Rh 0.00 0.00 0.00", "Rh 1.37 2.37 0.00", "Rh 2.69 0.03 0.03", "Rh 4.08 -2.34 -0.08", "Rh 5.44 0.01 -0.08", "Rh 1.38 -2.34 -0.07", "Rh 4.08 2.35 -0.07", "Rh -1.31 -2.32 -0.10", "Rh 2.73 4.67 -0.10", "Rh -2.65 0.01 -0.10", "Rh 0.04 4.66 -0.10", "Rh 6.75 -2.32 -0.10", "Rh -1.32 2.35 -0.09", "Rh 5.40 -1.53 -2.25", "Rh 2.73 -1.53 -2.24", "Rh 4.06 0.78 -2.24"]}}, "as_the_other_functionals_relaxed_it": {"rev-vdW-DF2": {"lattice_longer_by_percent": 0.6, "bond_from_its_B_to_Rh_ang": 2.15}, "vdW-DF2": {"lattice_longer_by_percent": 4.3, "bond_from_its_B_to_Rh_ang": 2.22}, "RPBE": {"lattice_longer_by_percent": 1.7, "bond_from_its_B_to_Rh_ang": 2.17}}, "orbital_levels_from_the_vacuum_eV": {"about": "An empty level within 1.2 eV of the vacuum is left out.", "r²SCAN+rVV10": {"free_adsorbate": {"highest_filled": -8.14, "lowest_empty": -1.6}}}, "runs_below": "They are those on the slab with its adsorbate, and any that ran out of memory. The references' had like inputs, and are left out with their warnings. The first steps were stopped after six on purpose, which the DFT code can call a failure.", "run_times": ["relaxations with a learned potential, and not DFT (72 atoms): 39 s on one shared H100.", "search for poses with the learned potential PET-MAD-S 1.6.0 and D3 (72 atoms): 801 s on 16 vCPUs (AMD EPYC).", "r²SCAN+rVV10 first steps from several poses in the DFT code, 5 runs (72 atoms): 243 to 1,010 s each on 8 vCPUs (AMD EPYC, Intel Xeon).", "r²SCAN+rVV10 relaxation, 6 runs (72 atoms): 284 to 1,160 s each on 8 vCPUs (AMD EPYC, Intel Xeon).", "r²SCAN+rVV10 single point, 2 runs (72 atoms): 530 to 790 s each on 8 vCPUs (AMD EPYC).", "rev-vdW-DF2 relaxation (72 atoms): 147 s on 8 vCPUs (AMD EPYC).", "rev-vdW-DF2 single point (72 atoms): 144 s on 8 vCPUs (AMD EPYC).", "vdW-DF2 relaxation (72 atoms): 221 s on 8 vCPUs (AMD EPYC).", "vdW-DF2 single point (72 atoms): 131 s on 8 vCPUs (AMD EPYC).", "RPBE relaxation (72 atoms): 130 s on 8 vCPUs (AMD EPYC).", "RPBE single point (72 atoms): 121 s on 8 vCPUs (AMD EPYC)."]}